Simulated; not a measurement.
{"formula": "YCuSi3", "space_group": "P2/m", "property": "optical response and colour of a metal", "method": {"name": "r²SCAN", "program": "dft", "known_error": "In our tests on 21 metals, its reflectance near 633 nm missed the measured one by 4 percentage points in the median, but by 19 to 28 in copper, TiN and AuAl₂, and in an earlier test by 38 in VN."}, "notes": ["The spectrum is that of independent particles, without local fields or spin–orbit coupling. The free electrons' damping isn't calculated, but taken as 0.1 eV. The transitions between bands are smeared by 0.1 eV, and their lifetimes, which would smooth peaks and dips, are left out.", "A reflectance is a flat surface's at normal incidence, and the colour is that of its mirror reflection in daylight. They and ε are means over polarisations. The film is free-standing and has that mean ε, and the sunlight is AM1.5G. The sphere is far smaller than the wavelength, and a value for a range is a mean over photon energy.", "r²SCAN puts the filled d bands of Cu too high, so any transitions from them begin too low, in a true metal by some tenths of an eV.", "The lowest plasmon is taken as the first energy at which ε₁ rises through zero with an ε₂ under 2, or under 5 if that zero is sharp. The strongest peak of energy loss can lie far higher. Over 8 eV ε₁ often grazes zero, so the plasmon can be many eV wide, and another zero could have counted. Its energy hasn't been tested against measurement."], "structure": {"cell": {"a": 4.086, "b": 3.976, "c": 10.628, "beta": 100.71}, "sites": [["Y", "2m", 0.1651, 0, 0.3387], ["Cu", "2n", 0.3458, 0.5, 0.7776], ["Si", "2m", 0.4802, 0, 0.1082], ["Si", "2n", 0.0896, 0.5, 0.1112], ["Si", "2n", 0.2799, 0.5, 0.5575]], "relaxed_in": "r²SCAN", "starting_structure": "a calculated one from the Alexandria database"}, "values": {"unscreened_plasma_energy_of_free_electrons_eV": 3.21, "least_unscreened_plasma_energy_over_polarisations_eV": 2.0, "polarisation_of_plasmon_and_onset": "in the direction in which the crystal conducts best", "lowest_plasmon_eV": 16.71, "interband_onset_eV": null, "reflectance_percent": {"450 nm": 52, "550 nm": 55, "633 nm": 55, "650 nm": 55}, "permittivity_at_633_nm": {"ε1": 4.3, "ε2": 25}, "interband_ε2": {"0.5 eV": 61, "0.75 eV": 48, "1 eV": 33, "1.25 eV": 30, "1.5 eV": 25, "2 eV": 24, "3 eV": 18, "5 eV": 9.9}, "colour_CIELAB": {"L*": 79, "a*": -1, "b*": 3, "C*": 3}, "sunlight_absorbed_by_an_opaque_piece_percent": 43, "daylight_through_a_10_nm_film_percent": 19, "width_of_hyperbolic_range_eV": 0.0, "absorption_of_a_small_sphere_in_water_um2_per_um3": {"400 to 700 nm": 12, "700 to 1350 nm": 4.5}, "mean_interband_ε2_from_800_to_2500_nm": 37}, "ground_state": {"method": "r²SCAN", "program": "dft", "energy_above_hull_meV_per_atom": 79, "magnetic_order": "none"}, "notes_on_the_results": {"notes": ["The free electrons' plasma energy is 3.21 eV (3.9 along b, 3.4 nearly perpendicular to the bc plane and 2.0 at 3° from c). The plasmon is given for light polarised in the direction in which the crystal conducts best. That polarisation's ε₁ first rises through zero at 1.14 eV, but with an ε₂ of 33 that is too damped to count as a plasmon. The lowest zero that is sharp, or has little loss, is the plasmon at 16.71 eV.", "For light polarised in the direction in which the crystal conducts best, the ε₂ of the transitions between bands is already over 1 at 0.3 eV, the lowest energy that is looked at, so no onset is given. A clear window, in which it stays under 1 just above the plasmon, is looked for only where the plasmon lies under 5 eV.", "At 633 nm, depending on the polarisation, the reflectance runs from 50 to 58%, a contrast of 9 points by the unrounded values.", "The absorption of a small sphere of it in water has no strong, clear peak between 0.5 and 5 eV, but rises to 54 μm² per μm³ by 5 eV. The sphere's plasmon needs ε₁ near −3.5 and a small ε₂.", "From 1.97 eV to 4.11 eV, ε₁ is negative for one polarisation and positive for another, and that is the widest of several such stretches. But to count as hyperbolic it has to be larger in size than ε₂ in both, and no such range is 0.05 eV wide. Within that stretch it comes nearest at 3.41 eV, where ε is −4.0 + 18i at 3° from a and 4.1 + 19i nearly perpendicular to the ab plane."]}, "run_times": {"this_property": ["r²SCAN single point with independent-particle optics (10 atoms, 336 k-points, 168-point k-mesh for the optics, 104 bands, k·p interpolation between the k-points): 1.8 min on 4 vCPUs (AMD EPYC)."]}}